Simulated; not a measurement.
{"title": "Selective deposition: binding and first reactions of MoO₂Cl₂ [dichlorodioxomolybdenum] on 4H-SiC(0001), with one H on each top Si atom", "notation": "A star marks what is bound to the surface. ·H marks a molecule or ligand that has taken up a hydrogen.", "series": [{"series": "Selective deposition: MoO₂Cl₂ [dichlorodioxomolybdenum] on each surface", "what_changes": "the surface"}, {"series": "Selective deposition: each precursor on 4H-SiC(0001), with one H on each top Si atom", "what_changes": "the precursor"}], "method": {"slab": "The slab was cut from the bulk crystal, with 4 bilayers and an H-capped back. The lowest bilayer and its H are held. For this record DFT relaxed all but the 36 held atoms of the slab's 120 (Si₄₈C₄₈H₂₄), in a periodic cell of 10.65 by 10.65 Å at 120° (0.98 nm²) that is 30 Å high.", "dft": "Plane-wave PAW DFT, with a cutoff of 540 eV (around which the plane waves fade out), the Γ point alone, Gaussian smearing of 0.01 eV and a dipole correction. Each gas is one molecule in a box, at the same cutoff. Structures were converged on r²SCAN+rVV10's own forces, to 0.03 eV/Å unless a doubt says otherwise, by our optimiser, in which a learned potential only chooses the next point. Each energy is then a single point with a search for lower electronic states, magnetic ones included. The values in HSE06-D3(BJ), optB88-vdW, rev-vdW-DF2 and ωB97M-V are such single points on r²SCAN+rVV10's structures, and not those methods' own minima or saddles.", "search_for_poses": "Poses of the whole molecule were proposed by the learned potential PET-MAD-S 1.6.0 and another learned potential, from 208 starts and by brief heating. DFT relaxed 6 of the lowest. The bound state is the lowest that stayed whole, of those and of the reactions' own starts, and a lower one may exist.", "search_for_reactions": "The sorts of reaction were chosen by rule, from the molecule's groups and the face's sites. Each was searched with the potential PET-MAD (PET-MAD-S 1.6, learned from r²SCAN without spin), with D3(BJ) added, from many docked starts at a few sites of each kind and from the lowest poses, by climbing from half-made bonds and by driving them. A second search with a learned potential proposed further paths. DFT followed the likeliest paths of the likeliest sorts, going by their tops and by how firmly their products are held. A product is its own path's, and a lower one may lie at another site. A saddle has a negative curvature in DFT, and was followed down on both sides. No barrier was searched for between the gas, the bound state and a path's own start. A lower path, or another reaction altogether, may exist.", "warnings": "The optimiser's points go through the program's interface for dynamics, which can warn of a trajectory's energy whenever the search jumps to an unrelated structure. A real change of electronic state at a given structure shows against its single point, and is then listed as a doubt.", "states": "All of these are r²SCAN+rVV10's, unless a key names another method. An atom's number is its place in the cell, and a bonded neighbour is any atom within about 1.3 times the sum of the covalent radii, which at a saddle can be a mere contact. Energies count from the surface before the step, with any arriving gas far away. An imaginary wavenumber is from DFT's curvature along a direction that the optimiser's model gave, so its size is a lower limit. A slab's gap and edges are those of the whole thin slab at its k-points, surface states and underside included, so they aren't the material's own. Where a molecule has no bound empty level, its LUMO is a state of its box. The dipole is the whole cell's, and is positive where its positive end is on top. Lists of vibrations hold the other atoms still, and so can give a smaller imaginary one. Positions are those of the molecule and the atoms that hold it, with the vacuum along +z."}, "known_errors": ["This method's transition states missed our check against measurements: r²SCAN+rVV10 put 18 of 19, mostly of small molecules on silicon and metals, lower against the gas than experiments do, and was off by 0.38 eV on average (76% of their mean size, or 3.7 decades in a rate at 250 °C), and rev-vdW-DF2 by 0.30 eV (59%). A second check judged r²SCAN+rVV10's mean errors by pass marks that we fixed beforehand. Its measurements are mostly of small molecules, and its desorptions mostly of weakly bound ones, near 200 K. The 55 free-energy barriers to desorption from metals were 22% off, mostly too high, which passes, but is no better than guessing one value for all (rev-vdW-DF2 was 30% off, mostly too low, and misses). Without Au and Ag r²SCAN+rVV10's error is 32%, which would miss. The 31 on bare oxides and graphite were 18% off, which passes (rev-vdW-DF2 was 29% off, and misses). The 20 prefactors of desorption were 1.5 decades off, mostly too high, which only just passes, but is no better than guessing one value for all. The 16 free-energy barriers to a first reaction on metals were 26% off, mostly too low, which misses (rev-vdW-DF2 was 26% off, mostly too low, and misses). The 14 free-energy barriers to a layer's decomposition on metals were 51% off, mostly too high, which misses, and is no better than guessing one value for all (rev-vdW-DF2 was 50% off, and misses). The worst was four times too high, in a perfect layer that left its fragments no free site, and 3 more layers gave no value. The 10 chances that a precursor reacts at a collision were 4.2 decades off, too high in 8, which misses, and is no better than guessing one value for all (rev-vdW-DF2 was 4.0 decades off, too high in 8, and misses). About half of those references are our estimates from the dose that saturates a face, whereas the calculation is for its best site. The 12 chances that H₂ or CH₄ reacts at a collision with a metal were 1.6 decades off, too high in 12, which passes (rev-vdW-DF2 was 1.0 decades off, too high in 10, and passes). The 43 full layers' densities were 27% off, which misses. On metals the outcome was right for 42 of 43 molecules that react on heating, and 18 of 27 that leave whole, which misses. Another 5 of its slowest cases hadn't ended. No rate was checked for a precursor of Mo, Ru or Hf, on a native oxide, or for any precursor on a layer.", "In r²SCAN+rVV10, 39 bound states moved by 0.02 eV on average (1% of the binding), and by 0.2 eV at most. The tops of 34 fastest reactions moved by 0.11 eV (11% of the barrier): four were lower by 0.1 to 0.5 eV, and three were higher, the worst by 0.8 and 1.2 eV. Once a slower reaction's top fell by 0.5 eV, which made it the fastest. Both searches share their potentials and their rules for sites, so they can miss the same path.", "Outside the rates, energies are electronic ones, extrapolated to no smearing, with no zero-point, thermal or entropy terms and no spin–orbit coupling. They hold for this slab and coverage, and the slab's size wasn't varied for this case.", "The face is one ideal slab, without steps, defects or impurities other than any that its description names, and it carries one such molecule in each cell.", "These are calculated steps on ideal slabs, and no forecast of whether or where a film grows, even where the methods agree. A rule that we built on such steps called 22 of 50 published cases of selective deposition rightly (44%), where always saying “no selectivity” gets 25."], "binding": {"value": {"quantity": "adsorption energy, which is negative where it binds. With its sign turned it's the barrier to desorption, if none lies in the way of adsorption", "eV": {"r²SCAN+rVV10": -0.29, "HSE06-D3(BJ)": -0.49, "optB88-vdW": -0.39, "rev-vdW-DF2": -0.28, "ωB97M-V": -0.36}, "agreement": "The slab's 5 methods with dispersion agree on the sign, and span 0.21 eV, or 72% of r²SCAN+rVV10's value."}, "relaxed_poses_above_the_lowest_in_r²SCAN+rVV10_eV": "0.00, 0.00, 0.00, 0.03, 0.03, 0.03. These are the relaxations' own energies, before any search for a lower magnetic state.", "held_by": "no bond or hydrogen bond, going by distances", "shortest_distances_Å": {"its Mo to the face's H": 3.11}, "states": {"the surface alone": {"bonded_neighbours_Å": {"H112": "Si88 1.49", "H114": "Si90 1.49"}, "bader_charges_e": {"H112": -0.69, "H114": -0.69}, "gap_eV": {"r²SCAN+rVV10": 2.84, "HSE06-D3(BJ)": 3.43}, "band_edges_from_the_vacuum_eV": {"r²SCAN+rVV10": {"highest_filled": -6.14, "lowest_empty": -3.3}, "HSE06-D3(BJ)": {"highest_filled": -6.51, "lowest_empty": -3.08}}, "dipole_e_Å": -1.05}, "the free molecule": {"bonded_neighbours_Å": {"Mo121": "O123 1.68, O122 1.68, Cl125 2.25, Cl124 2.25", "Cl125": "Mo121 2.25"}, "bader_charges_e": {"Mo121": 2.46, "Cl125": -0.48}, "homo_lumo_gap_eV": {"r²SCAN+rVV10": 4.18, "HSE06-D3(BJ)": 5.28}}, "the bound molecule": {"bonded_neighbours_Å": {"H112": "Si88 1.49", "H114": "Si90 1.49", "Mo121": "O123 1.67, O122 1.68, Cl125 2.25, Cl124 2.25", "Cl125": "Mo121 2.25"}, "bader_charges_e": {"H112": -0.7, "H114": -0.69, "Mo121": 2.45, "Cl125": -0.48, "sum over the atoms from the gas": -0.02}, "gap_eV": {"r²SCAN+rVV10": 1.71, "HSE06-D3(BJ)": 2.35}, "dipole_e_Å": -1.15}}, "vibrations": {"method": "r²SCAN+rVV10, harmonic, with imaginary wavenumbers written as negative", "moving_atoms": "Cl2MoO2", "zero_point_energy_less_the_reactants_eV": 0.01, "wavenumbers_per_cm": [1032, 1003, 455, 438, 345, 242, 208, 175, 116, 45, 40, 31, 17, 12, 12]}, "positions_Å": "Si88 0.00 3.08 15.27; Si90 2.66 1.53 15.27; H112 0.01 3.09 16.76; H114 2.66 1.53 16.76; Mo121 -0.19 2.74 19.85; O122 -0.92 1.51 18.96; O123 -0.41 2.36 21.46; Cl124 -1.21 4.71 19.42; Cl125 2.01 2.82 19.41"}, "reactions": [{"sort": "addition of the face's Si–H to its oxo ligand", "equation": "Si–H* + MoO₂Cl₂ → Si–(MoO₂Cl₂·H)*", "reacting_bonds": {"where_the_path's_search_began": "at a SiH bonded to three C, with that group's own hydrogen", "bonds_to_form": ["H119–Mo121", "O122–Si95"], "bonds_to_break": ["Si95–H119"]}, "outcome": "One saddle was found on the path.", "clusters": "A value “on a cluster” is the slab's in ωB97M-V, plus the named method's less ωB97M-V's on C3H10Cl2MoO2Si, which is cut from each structure around the reacting atoms, with H on its 9 cut bonds. A gas is its own cluster. Those runs are the DFT code's, all-electron and scalar-relativistic, with the functionals in x2c-TZVPPall with added diffuse functions, and with no counterpoise correction. CCSD(T) is on restricted Hartree–Fock orbitals, with a frozen core and frozen natural orbitals, in x2c-TZVPPall, and MP2 adds the step to x2c-QZVPPall with diffuse functions, without extrapolating. Whatever the cluster leaves out, such as most of a molecule's binding by dispersion, stays the hybrid's. As a test of the cut, the change from r²SCAN+rVV10 to ωB97M-V in the barrier differs by 0.06 eV between cluster and slab, or 5% of that value.", "values": [{"quantity": "barrier, from the bound molecule to the highest saddle", "eV": {"r²SCAN+rVV10": 1.11, "HSE06-D3(BJ)": 1.04, "optB88-vdW": 1.16, "rev-vdW-DF2": 1.12, "ωB97M-V": 1.2}, "agreement": "The slab's 5 methods with dispersion span 0.16 eV, or 14% of r²SCAN+rVV10's value."}, {"quantity": "energy of the highest saddle, from the reactants apart", "eV": {"r²SCAN+rVV10": 0.81, "HSE06-D3(BJ)": 0.54, "optB88-vdW": 0.77, "rev-vdW-DF2": 0.85, "ωB97M-V": 0.85}, "agreement": "The slab's 5 methods with dispersion agree on the sign, and span 0.31 eV, or 38% of r²SCAN+rVV10's value."}, {"quantity": "reaction energy with all the products on the surface, from the reactants apart", "eV": {"r²SCAN+rVV10": -0.76, "HSE06-D3(BJ)": -1.04, "optB88-vdW": -0.74, "rev-vdW-DF2": -0.61, "ωB97M-V": -0.9}, "agreement": "The slab's 5 methods with dispersion agree on the sign, and span 0.43 eV, or 57% of r²SCAN+rVV10's value."}], "notes": ["CCSD(T) on a cluster gave no energy for the arriving gas. Its T₁ diagnostic of 0.025 is too large for one reference to be trusted."], "states": [{"state": "the path's start", "is": "a minimum", "energy_eV": -0.26, "lengths_Å": {"H119–Mo121": 3.07, "O122–Si95": 4.16, "Si95–H119": 1.49}, "bonded_neighbours_Å": {"Si95": "H119 1.49, C79 1.88, C83 1.88, C80 1.88", "H119": "Si95 1.49", "Mo121": "O123 1.68, O122 1.68, Cl124 2.25, Cl125 2.25", "O122": "Mo121 1.68"}, "bader_charges_e": {"Si95": 2.88, "H119": -0.7, "Mo121": 2.46, "O122": -0.76, "sum over the atoms from the gas": -0.02}, "gap_eV": {"r²SCAN+rVV10": 1.47, "HSE06-D3(BJ)": 2.1}, "dipole_e_Å": -0.9}, {"state": "the saddle", "is": "a saddle", "energy_eV": 0.81, "lengths_Å": {"H119–Mo121": 1.89, "O122–Si95": 2.13, "Si95–H119": 1.7}, "angles_deg": {"Si95–H119–Mo121": 116, "H119–Si95–O122": 68}, "imaginary_wavenumber_per_cm": 192, "bonded_neighbours_Å": {"Si95": "H119 1.70, C80 1.87, C79 1.89, C83 1.90, O122 2.13", "H119": "Si95 1.70, Mo121 1.89", "Mo121": "O123 1.67, O122 1.75, H119 1.89, Cl124 2.27, Cl125 2.29", "O122": "Mo121 1.75, Si95 2.13"}, "bader_charges_e": {"Si95": 2.86, "H119": -0.56, "Mo121": 2.43, "O122": -1.03, "sum over the atoms from the gas": -0.3}, "gap_eV": {"r²SCAN+rVV10": 1.35, "HSE06-D3(BJ)": 2.04}, "dipole_e_Å": -1.2}, {"state": "the path's end", "is": "a minimum", "energy_eV": -0.76, "lengths_Å": {"H119–Mo121": 1.68, "O122–Si95": 1.66, "Si95–H119": 3.37}, "bonded_neighbours_Å": {"Si95": "O122 1.66, C79 1.87, C80 1.87, C83 1.87", "H119": "Mo121 1.68", "Mo121": "O123 1.66, O122 1.87, H119 1.68, Cl125 2.29, Cl124 2.29", "O122": "Si95 1.66, Mo121 1.87"}, "bader_charges_e": {"Si95": 3.03, "H119": -0.23, "Mo121": 2.37, "O122": -1.35, "sum over the atoms from the gas": -0.67}, "gap_eV": {"r²SCAN+rVV10": 1.39, "HSE06-D3(BJ)": 2.1}, "dipole_e_Å": -1.37}], "vibrations_at_its_top": {"method": "r²SCAN+rVV10, harmonic, with imaginary wavenumbers written as negative", "moving_atoms": "HCl2MoO2Si", "zero_point_energy_less_the_reactants_eV": -0.01, "wavenumbers_per_cm": [1560, 1262, 1023, 855, 698, 488, 457, 422, 404, 372, 316, 245, 197, 169, 146, 115, 97, 45, 40, 24, -162]}, "positions_Å": {"the saddle": "C79 4.44 4.62 14.72; C80 4.43 7.70 14.71; C83 7.09 6.15 14.64; Si95 5.32 6.18 15.33; H119 6.14 6.54 16.77; Mo121 5.17 6.22 18.37; O122 4.04 6.07 17.04; O123 5.92 4.75 18.59; Cl124 3.79 6.54 20.14; Cl125 6.57 7.92 19.02", "the path's end": "C79 4.44 4.61 14.65; C80 4.44 7.68 14.66; C83 7.10 6.15 14.67; Si95 5.32 6.14 15.25; H119 6.32 7.66 18.08; Mo121 5.50 6.35 18.73; O122 5.27 6.05 16.90; O123 6.64 5.23 19.17; Cl124 3.31 5.93 19.29; Cl125 5.72 7.89 20.42"}}, {"sort": "a swap of its Cl for the hydrogen of the face's Si–H", "equation": "Si–H* + MoO₂Cl₂ → Si–Cl* + MoHO₂Cl", "reacting_bonds": {"where_the_path's_search_began": "at a SiH bonded to three C", "bonds_to_form": ["Si95–Cl125", "Mo121–H119"], "bonds_to_break": ["Si95–H119"], "bonds_free_to_break_or_stay": ["Mo121–Cl125"]}, "outcome": "One saddle was found on the path.", "values": [{"quantity": "barrier, from the bound molecule to the highest saddle", "eV": {"r²SCAN+rVV10": 1.61, "HSE06-D3(BJ)": 1.48, "optB88-vdW": 1.62, "rev-vdW-DF2": 1.57, "ωB97M-V": 1.64}, "agreement": "The slab's 5 methods with dispersion span 0.16 eV, or 10% of r²SCAN+rVV10's value."}, {"quantity": "energy of the highest saddle, from the reactants apart", "eV": {"r²SCAN+rVV10": 1.32, "HSE06-D3(BJ)": 0.99, "optB88-vdW": 1.23, "rev-vdW-DF2": 1.29, "ωB97M-V": 1.28}, "agreement": "The slab's 5 methods with dispersion agree on the sign, and span 0.33 eV, or 25% of r²SCAN+rVV10's value."}, {"quantity": "reaction energy with all the products on the surface, from the reactants apart", "eV": {"r²SCAN+rVV10": 0.15, "HSE06-D3(BJ)": -0.17, "optB88-vdW": 0.08, "rev-vdW-DF2": 0.18, "ωB97M-V": -0.16}, "agreement": "The slab's 5 methods with dispersion disagree on the sign, and span 0.35 eV, or 233% of r²SCAN+rVV10's value."}, {"quantity": "reaction energy with the by-product in the gas, from the reactants apart", "eV": {"r²SCAN+rVV10": 0.41, "HSE06-D3(BJ)": 0.25, "optB88-vdW": 0.4, "rev-vdW-DF2": 0.4, "ωB97M-V": 0.15}, "agreement": "The slab's 5 methods with dispersion agree on the sign, and span 0.26 eV, or 63% of r²SCAN+rVV10's value."}, {"quantity": "desorption energy of the by-product, which includes the surface's relaxation afterwards, with no barrier searched for", "eV": {"r²SCAN+rVV10": 0.26, "HSE06-D3(BJ)": 0.42, "optB88-vdW": 0.32, "rev-vdW-DF2": 0.23, "ωB97M-V": 0.31}, "agreement": "The slab's 5 methods with dispersion agree on the sign, and span 0.19 eV, or 73% of r²SCAN+rVV10's value."}], "states": [{"state": "the saddle", "is": "a saddle", "energy_eV": 1.32, "lengths_Å": {"Si95–Cl125": 2.59, "Mo121–H119": 1.87, "Si95–H119": 1.81, "Mo121–Cl125": 2.46}, "angles_deg": {"H119–Si95–Cl125": 62, "Mo121–Cl125–Si95": 87, "Si95–H119–Mo121": 143, "Cl125–Mo121–H119": 65}, "imaginary_wavenumber_per_cm": 124, "bonded_neighbours_Å": {"Si95": "H119 1.81, C80 1.86, C79 1.88, C83 1.90, Cl125 2.59", "H119": "Si95 1.81, Mo121 1.87", "Mo121": "O123 1.68, O122 1.69, H119 1.87, Cl124 2.28, Cl125 2.46", "Cl125": "Mo121 2.46, Si95 2.59"}, "bader_charges_e": {"Si95": 2.74, "H119": -0.51, "Mo121": 2.4, "Cl125": -0.61}, "gap_eV": {"r²SCAN+rVV10": 2.11, "HSE06-D3(BJ)": 2.79}, "dipole_e_Å": -1.45}, {"state": "the path's end", "is": "a minimum", "energy_eV": 0.15, "lengths_Å": {"Si95–Cl125": 2.08, "Mo121–H119": 1.71, "Si95–H119": 4.63, "Mo121–Cl125": 3.62}, "bonded_neighbours_Å": {"Si95": "C80 1.87, C79 1.87, C83 1.87, Cl125 2.08", "H119": "Mo121 1.71", "Mo121": "O122 1.67, O123 1.68, H119 1.71, Cl124 2.26", "Cl125": "Si95 2.08"}, "bader_charges_e": {"Si95": 2.92, "H119": -0.32, "Mo121": 2.35, "Cl125": -0.78}, "gap_eV": {"r²SCAN+rVV10": 2.11, "HSE06-D3(BJ)": 2.87}, "dipole_e_Å": -1.45}, {"state": "the surface after the step", "is": "a minimum", "lengths_Å": {"Si95–Cl125": 2.07}, "bonded_neighbours_Å": {"Si95": "C80 1.87, C79 1.87, C83 1.87, Cl125 2.07", "Cl125": "Si95 2.07"}, "bader_charges_e": {"Si95": 2.93, "Cl125": -0.78}, "gap_eV": {"r²SCAN+rVV10": 2.82, "HSE06-D3(BJ)": 3.41}, "band_edges_from_the_vacuum_eV": {"r²SCAN+rVV10": {"highest_filled": -6.29, "lowest_empty": -3.47}, "HSE06-D3(BJ)": {"highest_filled": -6.68, "lowest_empty": -3.26}}, "dipole_e_Å": -1.13}]}, {"sort": "exchange of its Cl with the face's Si–H", "equation": "Si–H* + MoO₂Cl₂ → Si–MoO₂Cl* + HCl", "reacting_bonds": {"where_the_path's_search_began": "at a SiH bonded to three C, with that group's own hydrogen", "bonds_to_form": ["H119–Cl124", "Mo121–Si95"], "bonds_to_break": ["Si95–H119"], "bonds_free_to_break_or_stay": ["Mo121–Cl124"]}, "outcome": "One saddle was found on the path.", "doubts": ["Some of these results are doubtful; see the notes after them."], "values": [{"quantity": "barrier, from the bound molecule to the highest saddle", "eV": {"r²SCAN+rVV10": 2.64, "HSE06-D3(BJ)": 2.52, "optB88-vdW": 2.65, "rev-vdW-DF2": 2.57, "ωB97M-V": 2.79}, "agreement": "The slab's 5 methods with dispersion span 0.27 eV, or 10% of r²SCAN+rVV10's value."}, {"quantity": "energy of the highest saddle, from the reactants apart", "eV": {"r²SCAN+rVV10": 2.34, "HSE06-D3(BJ)": 2.02, "optB88-vdW": 2.26, "rev-vdW-DF2": 2.3, "ωB97M-V": 2.43}, "agreement": "The slab's 5 methods with dispersion agree on the sign, and span 0.41 eV, or 18% of r²SCAN+rVV10's value."}, {"quantity": "reaction energy with all the products on the surface, from the reactants apart", "eV": {"r²SCAN+rVV10": 1.07, "HSE06-D3(BJ)": 0.57, "optB88-vdW": 0.96, "rev-vdW-DF2": 1.05, "ωB97M-V": 0.86}, "agreement": "The slab's 5 methods with dispersion agree on the sign, and span 0.50 eV, or 47% of r²SCAN+rVV10's value."}, {"quantity": "reaction energy with the by-product in the gas, from the reactants apart", "eV": {"r²SCAN+rVV10": 1.31, "HSE06-D3(BJ)": 0.84, "optB88-vdW": 1.23, "rev-vdW-DF2": 1.26, "ωB97M-V": 1.09}, "agreement": "The slab's 5 methods with dispersion agree on the sign, and span 0.47 eV, or 36% of r²SCAN+rVV10's value."}, {"quantity": "desorption energy of the by-product, which includes the surface's relaxation afterwards, with no barrier searched for", "eV": {"r²SCAN+rVV10": 0.24, "HSE06-D3(BJ)": 0.27, "optB88-vdW": 0.27, "rev-vdW-DF2": 0.22, "ωB97M-V": 0.23}, "agreement": "The slab's 5 methods with dispersion agree on the sign, and span 0.05 eV, or 21% of r²SCAN+rVV10's value."}], "states": [{"state": "the saddle", "is": "a saddle", "energy_eV": 2.34, "lengths_Å": {"H119–Cl124": 1.4, "Mo121–Si95": 3.11, "Si95–H119": 2.39, "Mo121–Cl124": 2.63}, "angles_deg": {"Si95–H119–Cl124": 178, "Mo121–Cl124–H119": 56, "H119–Si95–Mo121": 44, "Cl124–Mo121–Si95": 82}, "imaginary_wavenumber_per_cm": 186, "bonded_neighbours_Å": {"Si95": "C79 1.89, C80 1.90, C83 1.90, Mo121 3.11", "H119": "Cl124 1.40, Mo121 2.17", "Mo121": "O122 1.67, O123 1.68, H119 2.17, Cl125 2.29, Cl124 2.63, Si95 3.11", "Cl124": "H119 1.40, Mo121 2.63"}, "bader_charges_e": {"Si95": 2.09, "H119": 0.2, "Mo121": 2.17, "Cl124": -0.37}, "gap_eV": {"r²SCAN+rVV10": 2.14, "HSE06-D3(BJ)": 2.86}, "dipole_e_Å": -1.3}, {"state": "the path's end", "is": "a minimum", "energy_eV": 1.07, "lengths_Å": {"H119–Cl124": 1.29, "Mo121–Si95": 2.7, "Si95–H119": 4.88, "Mo121–Cl124": 4.32}, "bonded_neighbours_Å": {"Si95": "C80 1.89, C83 1.89, C79 1.89, Mo121 2.70", "H119": "Cl124 1.29", "Mo121": "O123 1.68, O122 1.69, Cl125 2.25, Si95 2.70", "Cl124": "H119 1.29"}, "bader_charges_e": {"Si95": 2.11, "H119": 0.34, "Mo121": 2.06, "Cl124": -0.35}, "gap_eV": {"r²SCAN+rVV10": 1.69, "HSE06-D3(BJ)": 2.45}, "dipole_e_Å": -1.35}, {"state": "the surface after the step", "is": "a minimum", "lengths_Å": {"Mo121–Si95": 2.69}, "bonded_neighbours_Å": {"Si95": "C80 1.89, C83 1.89, C79 1.90, Mo121 2.69", "Mo121": "O122 1.68, O123 1.68, Cl125 2.26, Si95 2.69"}, "bader_charges_e": {"Si95": 2.09, "Mo121": 2.07}, "gap_eV": {"r²SCAN+rVV10": 1.82, "HSE06-D3(BJ)": 2.57}, "band_edges_from_the_vacuum_eV": {"r²SCAN+rVV10": {"highest_filled": -6.5, "lowest_empty": -4.69}, "HSE06-D3(BJ)": {"highest_filled": -6.92, "lowest_empty": -4.35}}, "dipole_e_Å": -1.25}], "notes_on_the_results": {"doubts": ["Another proposed path, which might be lower, came to nothing in DFT. The path has a hump, at which no saddle was found."]}}], "rates": {"about": "Rates are by transition-state theory, from each named method's energies on r²SCAN+rVV10's structures, with a value for each temperature. The spread is the range of the methods' logarithms. rev-vdW-DF2 and optB88-vdW are close kin, so their agreement shows little. Gases are ideal, with their translation, rigid rotation, symmetry number and spin. Calculated vibrations are r²SCAN+rVV10's harmonic ones, of the whole molecule and of the surface's light atoms that it engages. A small imaginary one counts as real, and any under 50 cm⁻¹ is raised to that. Estimated vibrations come from a rule of ours, which turns a gas's rigid motions into soft vibrations and is fitted to calculated ones, so their prefactors are only typical ones. On 919 calculated states, most of them outside that fit, it misses the free energy's thermal part by 12% on average (about 13-fold in a rate at 280 °C), and by far more with bulky ligands, so it's shifted to match a like calculated state where there is one. Every site is taken to cover 0.2 nm², to match the calculated one, to ignore its neighbours and to trap each molecule that strikes it while it's empty. Desorption follows from that by detailed balance. “At once” marks a constant over kT/h, about 10¹³ s⁻¹, where this theory fails and no spread is given. A reaction's rate is how fast an unreacted site is converted for good, if that were its only reaction. A product can fall back until its by-product leaves, or until a further step uses it up, which is assumed to take a second. Only the time that a site spends unreacted is counted, so a rate can exceed that step's. The rate includes the wait for a molecule, so it can't exceed the collisions, and methods that all reach that limit may still differ on the barrier. Tunnelling, other conformers and a weakly bound molecule's free gliding are left out, so the spread isn't the whole error. These are single steps on an ideal face, and not rates of growth.", "celsius": [150, 250, 350, 450], "gas_pressure_Pa": 10, "log10_collisions_with_a_site_per_second": [4.3, 4.2, 4.2, 4.1], "the_whole_molecule": {"vibrations": "calculated", "entropy_of_adsorption_J_per_mol_K_at_250_C_and_1_bar": -157, "desorption": {"log10_rate_constant_per_second": {"r²SCAN+rVV10": ["at once", "at once", "at once", "at once"], "rev-vdW-DF2": ["at once", "at once", "at once", "at once"], "optB88-vdW": [12.9, "at once", "at once", "at once"], "HSE06-D3(BJ)": [11.7, 12.6, "at once", "at once"], "ωB97M-V": ["at once", "at once", "at once", "at once"]}}, "log10_share_of_sites_taken_if_it_did_not_react": {"r²SCAN+rVV10": [-9.8, -10.3, -10.6, -10.8], "rev-vdW-DF2": [-10.0, -10.4, -10.7, -10.9], "optB88-vdW": [-8.6, -9.3, -9.8, -10.1], "HSE06-D3(BJ)": [-7.4, -8.3, -8.9, -9.4], "ωB97M-V": [-9.0, -9.7, -10.1, -10.3], "spread": [2.6, 2.1, 1.8, 1.5]}}, "reactions": [{"equation": "Si–H* + MoO₂Cl₂ → Si–(MoO₂Cl₂·H)*", "note": "By r²SCAN+rVV10 at 450 °C its product mostly falls back, so its rate rests on the assumed further step, and would be higher if that is quicker.", "vibrations": "calculated", "over_its_transition_state_from_the_bound_molecule": {"log10_prefactor_per_second_at_250_C": 11.6, "arrhenius_activation_energy_eV_at_250_C": {"r²SCAN+rVV10": 1.08, "rev-vdW-DF2": 1.1, "optB88-vdW": 1.14, "HSE06-D3(BJ)": 1.01, "ωB97M-V": 1.18}, "log10_rate_constant_per_second": {"r²SCAN+rVV10": [-1.3, 1.2, 2.8, 4.0], "rev-vdW-DF2": [-1.5, 1.0, 2.7, 3.9], "optB88-vdW": [-2.0, 0.6, 2.4, 3.6], "HSE06-D3(BJ)": [-0.5, 1.8, 3.4, 4.5], "ωB97M-V": [-2.4, 0.2, 2.0, 3.4], "spread": [1.9, 1.6, 1.4, 1.1]}}, "log10_reverse_rate_constant_per_second": {"r²SCAN+rVV10": [-5.9, -2.4, 0.0, 1.8], "rev-vdW-DF2": [-4.5, -1.2, 1.0, 2.6], "optB88-vdW": [-5.1, -1.7, 0.6, 2.2], "HSE06-D3(BJ)": [-6.0, -2.5, 0.0, 1.7], "ωB97M-V": [-7.9, -4.0, -1.3, 0.6], "spread": [3.4, 2.8, 2.3, 2.0]}, "log10_rate_of_first_reaching_its_product_per_site_per_second": {"r²SCAN+rVV10": [-11.1, -9.1, -7.7, -6.7], "rev-vdW-DF2": [-11.5, -9.4, -8.0, -7.0], "optB88-vdW": [-10.6, -8.7, -7.4, -6.4], "HSE06-D3(BJ)": [-7.9, -6.5, -5.6, -4.9], "ωB97M-V": [-11.5, -9.4, -8.0, -7.0], "spread": [3.6, 2.9, 2.4, 2.1]}, "log10_rate_per_site_per_second_if_it_were_the_only_reaction": {"r²SCAN+rVV10": [-11.1, -9.1, -8.0, -8.5], "rev-vdW-DF2": [-11.5, -9.5, -9.1, -9.6], "optB88-vdW": [-10.6, -8.7, -8.1, -8.7], "HSE06-D3(BJ)": [-7.9, -6.5, -5.8, -6.6], "ωB97M-V": [-11.5, -9.4, -8.0, -7.6], "spread": [3.6, 3.0, 3.3, 3.0]}}, {"equation": "Si–H* + MoO₂Cl₂ → Si–Cl* + MoHO₂Cl", "vibrations": "calculated and estimated", "over_its_transition_state_from_the_bound_molecule": {"log10_prefactor_per_second_at_250_C": 11.6, "log10_rate_constant_per_second": {"r²SCAN+rVV10": [-7.3, -3.7, -1.2, 0.5], "rev-vdW-DF2": [-6.8, -3.3, -0.9, 0.8], "optB88-vdW": [-7.5, -3.8, -1.4, 0.4], "HSE06-D3(BJ)": [-5.8, -2.5, -0.2, 1.4], "ωB97M-V": [-7.6, -4.0, -1.5, 0.3], "spread": [1.8, 1.5, 1.3, 1.1]}}, "log10_rate_per_site_per_second_if_it_were_the_only_reaction": {"r²SCAN+rVV10": [-17.1, -13.9, -11.8, -10.2], "rev-vdW-DF2": [-16.8, -13.7, -11.6, -10.1], "optB88-vdW": [-16.1, -13.1, -11.1, -9.6], "HSE06-D3(BJ)": [-13.2, -10.8, -9.2, -8.0], "ωB97M-V": [-16.6, -13.6, -11.5, -10.0], "spread": [3.9, 3.1, 2.6, 2.2]}}, {"equation": "Si–H* + MoO₂Cl₂ → Si–MoO₂Cl* + HCl", "vibrations": "calculated and estimated", "over_its_transition_state_from_the_bound_molecule": {"log10_prefactor_per_second_at_250_C": 11.6, "log10_rate_constant_per_second": {"r²SCAN+rVV10": [-19.5, -13.6, -9.6, -6.6], "rev-vdW-DF2": [-18.8, -13.0, -9.0, -6.2], "optB88-vdW": [-19.7, -13.7, -9.7, -6.7], "HSE06-D3(BJ)": [-18.1, -12.4, -8.6, -5.8], "ωB97M-V": [-21.3, -15.0, -10.8, -7.7], "spread": [3.2, 2.6, 2.2, 1.9]}}, "log10_rate_per_site_per_second_if_it_were_the_only_reaction": {"r²SCAN+rVV10": [-29.3, -23.9, -20.1, -17.4], "rev-vdW-DF2": [-28.8, -23.4, -19.7, -17.1], "optB88-vdW": [-28.3, -23.0, -19.4, -16.8], "HSE06-D3(BJ)": [-25.5, -20.8, -17.5, -15.2], "ωB97M-V": [-30.3, -24.7, -20.8, -18.0], "spread": [4.8, 3.9, 3.3, 2.8]}}]}, "notes_on_the_results": {"doubts": ["It ends on a hexagonally stacked bilayer, which is one of this polytype's two sorts of terrace."]}, "run_times": ["placing of the adsorbate's starts, by geometry alone: 3 s on 4 vCPUs (Intel Xeon).", "relaxations with a learned potential, and not DFT, 2 runs (125 atoms): 3 to 28 s each on one shared H100.", "anneals by molecular dynamics, and relaxations with a learned potential, and not DFT, 4 runs (120 to 125 atoms): 47 to 67 s each on one shared H100.", "search for poses with the learned potential PET-MAD-S 1.6.0 and D3 (125 atoms): 1,470 s on 16 vCPUs (AMD EPYC).", "r²SCAN+rVV10 relaxation, with the learned potential PET-MAD choosing the steps, 15 runs (120 to 125 atoms): 27 to 93 s each on 16 vCPUs (AMD EPYC, Intel Xeon).", "r²SCAN+rVV10 single point, with a search for lower electronic states, 19 runs (120 to 125 atoms): 44 to 301 s each on 16 vCPUs (AMD EPYC, Intel Xeon).", "r²SCAN+rVV10 relaxation of a molecule in the DFT code, with the learned potential PET-MAD choosing the steps, 3 runs (2 to 5 atoms): 22 to 145 s each on 8 vCPUs (AMD EPYC, Intel Xeon).", "r²SCAN+rVV10 single point of a molecule in the DFT code, with a search for lower electronic states, 3 runs (2 to 5 atoms): 29 to 33 s each on 8 vCPUs (AMD EPYC, Intel Xeon).", "search for the step's paths with the learned potential PET-MAD and D3(BJ), 3 runs (125 atoms): 1,267 to 5,219 s each on 16 vCPUs (AMD EPYC, Intel Xeon).", "first guesses at the step's saddles with the learned potential PET-MAD and D3(BJ), 3 runs (125 atoms): 423 to 517 s each on 16 vCPUs (AMD EPYC).", "searches for saddles and their ends with a learned potential, and not DFT, 9 runs (125 atoms): 5 to 244 s each on one shared H100.", "turning groups about their bonds, with no energies, 3 runs: 2 to 3 s each on 4 vCPUs (AMD EPYC).", "checks of the proposed structures with the learned potential PET-MAD and D3(BJ), 3 runs (125 atoms): 144 to 198 s each on 8 vCPUs (AMD EPYC).", "r²SCAN+rVV10 search for saddles and their ends in the DFT code, with the learned potential PET-MAD choosing the steps, 3 runs (125 atoms): 263 to 2,099 s each on 32 vCPUs (AMD EPYC).", "rev-vdW-DF2 single point of a molecule in the DFT code, with a search for lower electronic states, 3 runs (2 to 5 atoms): 16 to 26 s each on 8 vCPUs (AMD EPYC, Intel Xeon).", "optB88-vdW single point of a molecule in the DFT code, with a search for lower electronic states, 3 runs (2 to 5 atoms): 15 to 23 s each on 8 vCPUs (AMD EPYC, Intel Xeon).", "HSE06-D3(BJ) single point of a molecule in the DFT code, with a search for lower electronic states, 3 runs (2 to 5 atoms): 23 to 26 s each on 8 vCPUs (AMD EPYC, Intel Xeon).", "ωB97M-V single point of a molecule in the DFT code, with a search for lower electronic states, 3 runs (2 to 5 atoms): 38 to 63 s each on 8 vCPUs (AMD EPYC, Intel Xeon).", "rev-vdW-DF2 single point, with a search for lower electronic states, 2 runs (120 to 125 atoms): 25 to 115 s each on 16 vCPUs (AMD EPYC, Intel Xeon).", "optB88-vdW single point, with a search for lower electronic states, 2 runs (120 to 125 atoms): 127 to 131 s each on 16 vCPUs (Intel Xeon).", "HSE06-D3(BJ) single point, with a search for lower electronic states, 2 runs (120 to 125 atoms): 176 to 385 s each on 16 vCPUs (Intel Xeon).", "ωB97M-V single point, with a search for lower electronic states, 2 runs (120 to 125 atoms): 873 to 2,973 s each on 16 vCPUs (Intel Xeon).", "rev-vdW-DF2 single points on 3 structures in the DFT code, with a search for lower electronic states (125 atoms): 96 s on 16 vCPUs (AMD EPYC).", "optB88-vdW single points on 3 structures in the DFT code, with a search for lower electronic states (125 atoms): 117 s on 16 vCPUs (AMD EPYC).", "HSE06-D3(BJ) single points on 3 structures in the DFT code, with a search for lower electronic states (125 atoms): 644 s on 16 vCPUs (Intel Xeon).", "ωB97M-V single points on 3 structures in the DFT code, with a search for lower electronic states (125 atoms): 6,080 s on 16 vCPUs (Intel Xeon).", "rev-vdW-DF2 single points on 4 structures in the DFT code, with a search for lower electronic states, 2 runs (125 atoms): 147 to 312 s each on 16 vCPUs (AMD EPYC, Intel Xeon).", "optB88-vdW single points on 4 structures in the DFT code, with a search for lower electronic states, 2 runs (125 atoms): 294 to 516 s each on 16 vCPUs (AMD EPYC, Intel Xeon).", "HSE06-D3(BJ) single points on 4 structures in the DFT code, with a search for lower electronic states, 2 runs (125 atoms): 918 to 1,455 s each on 16 vCPUs (AMD EPYC, Intel Xeon).", "ωB97M-V single points on 4 structures in the DFT code, with a search for lower electronic states, 2 runs (125 atoms): 6,369 to 7,153 s each on 16 vCPUs (Intel Xeon).", "r²SCAN+rVV10 force constants by finite differences in the DFT code, 4 runs (120 to 125 atoms): 76 to 703 s each on 16 vCPUs (AMD EPYC, Intel Xeon).", "r²SCAN+rVV10 force constants by finite differences in the DFT code (5 atoms): 143 s on 8 vCPUs (AMD EPYC).", "single points of a molecule or a capped cluster in HSE06-D3(BJ), ωB97M-V, r²SCAN+rVV10, in a triple-zeta basis, in the DFT code, 5 runs (5 to 19 atoms): 8 to 75 s each on 8 vCPUs (AMD EPYC, Intel Xeon).", "CCSD(T) of a molecule or a capped cluster in a triple-zeta basis, with MP2 in a quadruple-zeta one, in the DFT code (14 atoms): 36 s on 8 vCPUs (AMD EPYC).", "CCSD(T) of a molecule or a capped cluster in a triple-zeta basis, with MP2 in a quadruple-zeta one, in the DFT code (5 atoms): 24 s on 16 vCPUs (AMD EPYC).", "CCSD(T) of a molecule or a capped cluster in a triple-zeta basis, with MP2 in a quadruple-zeta one, in the DFT code, 3 runs (19 atoms): 56 to 266 s each on 32 vCPUs (AMD EPYC, Intel Xeon)."]}